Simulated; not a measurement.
{"formula": "U3TaC4", "space_group": "P2/c", "property": "barrier to an atom's migration", "of": {"atom": "C", "mechanism": "vacancy", "path": "the easiest"}, "method": {"name": "r²SCAN in a supercell, on paths from nudged elastic bands in the learned potential PET-OMat", "program": "The DFT code, with UPET 0.3.1 and ASE 3.30 for the paths", "known_error": ""}, "notes": ["The barrier is the least energy, above the lowest form of one isolated vacancy, at which the hops that were found join into an endless path. The energy to make the vacancy, its binding to other defects, and zero-point motion are left out.", "The supercell has 64 atoms and repeats every 9.7 Å, with the crystal's lattice held. The vacancy is neutral, since the crystal is a metal.", "The potential's own figures and the size corrections come from structures that the learned potential PET-OMat relaxed and DFT didn't. The potential was trained on PBE.", "Each energy has its own size correction, for the strain between the defect and its periodic copies, which the potential finds in a cell of 320 atoms.", "The limiting hop is that of DFT's path, and needn't be the one that sets the potential's own barrier.", "An element's sites are numbered in the order in which the structure lists them.", "The search follows a limited number of forms and hops, and can miss a lower path.", "Fixed settings of the search for hops, unless a run says otherwise: BFGS relaxes the defect's forms to 0.015 eV/Å or for 150 steps, whichever comes first. Each hop is first relaxed halfway along, in up to 5 of the roomiest ways past the atoms in between. Only hops that may bear on a barrier, and a few more, get a band, by one of those ways. Another way gets one only if its middle lies below that band's top, so a lower way can be missed. A band starts with 5 to 9 images between its ends, and has springs of 1 eV/Å² and the improved tangent. FIRE moves it to 0.3 eV/Å or for 25 steps, and then, with its top image climbing and looser limits for the others, to 0.04 eV/Å or for 80 steps. A band that passes a resting place is split there. A top image that hasn't settled is then moved on its own, by BFGS. A hop is given up if its ends relax to other places, if over 0.12 eV/Å is left on its top image, or if an atom jumps over 2.2 Å between images. In a larger cell BFGS relaxes each form and saddle to 0.01 eV/Å or for 110 steps, with a saddle kept from moving along its unstable mode, or along its band if none is found. It counts as lost there if its fastest atom's distance to one of its 4 nearest neighbours changes by over 0.3 Å. Any band still running 120 minutes into the search is stopped, and so is any relaxation at 180 minutes.", "Fixed settings of the denser bands in PET-OMat: up to 12 hops that still have no saddle, and may decide the easiest path or the barrier that was asked for, get such bands from two starts, and keep the lower. Those have 7 to 35 images between their ends, whatever number the run has set, and springs of 5 eV/Å². FIRE moves them whole for up to 250 steps, and only then do their top images climb, by BFGS. They are given up 220 minutes into the search, and in this potential the search's other two limits on time are 180 minutes longer than usual.", "Fixed settings of DFT's correction of a hop: it takes up to 10 quasi-Newton steps, which start from the potential's force constants and move no atom over 0.2 Å. They end once the next is predicted to change the energy by under 0.02 eV, or 0.06 after the last that is allowed, and that change is added. A saddle whose first forces reach 0.15 eV/Å (rms) is also tested by a step off it, if any step is left.", "The values leave out spin–orbit coupling.", "The remaining notes are on the crystal's structure and ground state.", "A partly filled 5f shell has several states in r²SCAN, and a calculation can end in one that is up to 0.1 eV per atom above the lowest, with another gap and another ranking of the magnetic orders. In our tests, r²SCAN's volumes for metals with moments on uranium ran from 4% too small to 7% too large. In our tests against measurement, r²SCAN bound uranium's carbides too weakly, by 0.05 to 0.3 eV per atom, and most where they have least carbon.", "DFT can miss strong correlation in the 5f bands of uranium, so the real states at the Fermi level may be quite different.", "r²SCAN can give a metal moments that are too large, or that the real one lacks, and can choose the wrong order."], "caution": "The crystal's structure or ground state is in some doubt; see the notes after the results.", "structure": {"cell": {"a": 6.034, "b": 6.81, "c": 5.814, "beta": 108.97}, "sites": [["U", "2e", 0, 0.118, 0.25], ["U", "2e", 0, 0.6322, 0.25], ["U", "2f", 0.5, 0.374, 0.25], ["Ta", "2f", 0.5, 0.8817, 0.25], ["C", "4g", 0.2718, 0.3562, 0.5135], ["C", "4g", 0.2787, 0.1159, 0.0063]], "relaxed_in": "r²SCAN", "starting_structure": "a calculated one from the Alexandria database"}, "values": {"barrier_eV": 1.72, "path_crosses_the_crystal": "along one line in the ac plane", "hops_calculated_in_DFT": [{"between": "C1 and C2", "length_Å": 3.29, "direction": "along ⟨012⟩", "saddle_above_the_lowest_form_eV": 1.55}, {"between": "C1 and C1", "length_Å": 3.69, "direction": "along [101]", "saddle_above_the_lowest_form_eV": 1.63}, {"between": "C2 and C2", "length_Å": 3.12, "direction": "along ⟨210⟩", "saddle_above_the_lowest_form_eV": 1.72}, {"between": "C1 and C1", "length_Å": 3.2, "direction": "along [101]", "saddle_above_the_lowest_form_eV": 1.97}], "neighbours_of_the_moving_atom": {"at_the_limiting_saddle": "2 Ta at 2.07 Å and 4 U at 2.69 to 2.85 Å", "nearest_other_atom_there": "C at 2.97 Å", "nearest_Ta_there_had_they_not_moved": "1.66 Å", "nearest_Ta_when_it_is_on_its_lattice_site": "2 at 2.26 to 2.30 Å"}, "size_correction_in_the_barrier_eV": -0.13, "by_the_learned_potential_alone": {"barrier_eV": 1.63, "energies_along_the_limiting_hop_without_size_correction_eV": [0.29, 0.74, 1.31, 1.49, 1.36, 0.78, 0.31], "limiting_hop_bows_by_Å": 0.0}}, "ground_state": {"method": "r²SCAN", "program": "dft", "energy_above_hull_meV_per_atom": 22, "magnetic_order": "ferromagnetic", "kind_of_order_is_decided_in_this_method": false}, "notes_on_the_results": {"notes": ["As the potential relaxes it, without DFT, the vacancy is lowest at C1. It is 0.28 eV higher at C2.", "The supercell's net moment is 20.9 μB with the vacancy at rest, and 22.3 at the saddle. Each was started from one pattern of spins, and other states of the spins or orbitals, which weren't searched, could shift the barrier.", "On the potential's vacancy and saddle, r²SCAN found forces of 0.15 eV/Å (rms). Relaxing them in r²SCAN moved atoms by up to 0.09 Å. That took 1 step for the vacancy and 1 step for the saddle.", "Of 24 candidate hops, the potential has a finished band for 15. With no correction for the cell's size, it has the limiting hop's top at 1.49 eV. The lowest hops that this calculation left to the potential are one from C1 to C2, of 3.22 Å along b, with its top at 2.19 eV; one from C1 to C1, of 3.78 Å along ⟨210⟩, at 2.26 eV; one from C2 to C2, of 3.31 Å along ⟨012⟩, at 2.37 eV. Those with no finished band include one from C1 to C1, of 4.92 Å along [1 0 −1], whose roughly relaxed middle lies at 2.40 eV.", "By the potential alone, on structures that it relaxed and with its size corrections, joining hops into one network in the ac plane takes 0.21 eV more than its own easiest path.", "Joining hops into one network in all three directions takes 1.93 eV, by a calculation that rests partly on structures which only the potential relaxed.", "The cells of the vacancy and the saddle may have ended in different states of their partly filled f shells, which would shift the barrier. PET-OMat takes no spins as input, and learned mostly from parallel ones.", "In the supercell the potential has 1.54 eV for the saddle that limits its own easiest path, and on the same structures, with no atom moved, a second potential, MACE-MPA-0, has 1.75 eV.", "The remaining notes are on the crystal's structure and ground state.", "The ground state's moments on uranium are the spins alone, without the orbital moments that spin–orbit coupling brings. The real moments on uranium, and their order, may be quite different, and in many such metals they vanish.", "The magnetic order is undecided, since the lowest states are too close to rank with confidence."]}, "run_times": {"this_property": ["The learned potential PET-OMat, relaxations and nudged elastic bands for a vacancy's hops, then single points of the smaller cell in MACE-MPA-0 (63 atoms, at least 15 paths, minima and saddles relaxed again with 319 atoms): 20 min on 16 vCPUs (Intel Xeon).", "The learned potential PET-OMat, finite-difference Hessian to precondition DFT's steps, 5 runs (63 atoms): 35 to 46 s each on 4 vCPUs, summing to 3.1 min.", "r²SCAN single point, 15 runs (63 atoms, 60 k-points, spin-polarised): 2.7 to 30 min each on 16 vCPUs, summing to 3.4 h.", "Together these used 61 vCPU-hours."]}}